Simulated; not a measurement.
{"formula": "BaTi0.762Sn0.238O3", "space_group": "Pm-3m", "property": "random alloy", "of": {"alloy": "BaTi1-xSnxO3", "x": 0.238}, "method": {"name": "r²SCAN on a special quasirandom cell of 105 atoms, at 0 K and without the entropy of mixing; the gap is HSE06's without spin–orbit coupling, self-consistent on one k-point, plus what a dense mesh adds in the end members, and with degenerate band edges averaged", "program": "The DFT code, and icet 4.0 for the arrangement", "known_error": "We have no test on such alloys, and in our tests on seven alloys with a gap and no moments, whose interaction parameters were between 0 and 0.25 eV, those lay 0.03 eV from measured or fitted values on average, usually above."}, "notes": ["In our tests two codes' mixing energies differed by up to 1.3 meV per atom, which here would be 0.04 eV in the interaction parameter.", "The distances are means over each shared site's 6 nearest atoms.", "Our list of phases has no other structure of this formula, so none was compared."], "caution": "Some of these results are doubtful; see the notes after them.", "values": {"band_gap_eV": null, "end_members_gaps_in_this_structure_eV": {"BaTiO3": 3.22, "BaSnO3": 2.51}, "mixing_energy_meV_per_atom": -4.5, "interaction_parameter_eV_per_shared_site": -0.123, "formation_energy_eV_per_atom": -3.181, "density_g_per_cm3": 6.29, "volume_Å3_per_atom": 13.21, "volume_above_vegards_law_percent": 1.2, "mean_nearest_neighbour_distances_Å": {"Ti–O": 2.01, "Sn–O": 2.07}}, "structure": {"cell": {"a": 4.042}, "sites": [["Ba", "1a", 0, 0, 0], [{"Ti": 0.762, "Sn": 0.238}, "1b", 0.5, 0.5, 0.5], ["O", "3c", 0, 0.5, 0.5]], "relaxed_in": "r²SCAN", "starting_structure": "one between the relaxed BaTiO3 and BaSnO3, both begun in the structure of BaTiO3, which is a calculated one from the Materials Project"}, "ground_state": {"method": "r²SCAN", "program": "dft", "energy_above_hull_meV_per_atom": 4}, "notes_on_the_results": {"notes": ["Its gap in HSE06 has no value. Taken as they stand, this cell's levels give 3.99 eV, but that is 0.9 eV above the line between the end members' gaps, which may come from a distortion that they weren't free to make, or from so small a cell's lack of the clusters that would narrow it.", "By a learned potential, BaTiO3 would distort in this structure and gain 8 meV per atom. Its energy and volume leave that out, while the alloy's cell was free to distort, so the mixing energy may be too low, and the departure from Vegard's law may be the distortion's.", "Among measured and predicted phases the hull is of BaTiO3 (R3m) and Ba2TiSnO6 (Fm-3m), and lies 8 meV per atom below the end members in this structure, from which the mixing energy is taken.", "The structure is the supercell's average, in BaTiO3's symmetry, and the atoms lie up to 0.16 Å from its sites. A learned potential took the relaxation's first steps, and DFT finished it.", "The formation energy is relative to bcc Ba, grey Sn, ω-Ti (lower in r²SCAN than its usual form) and O₂ molecules."]}, "run_times": {"this_property": ["r²SCAN single point, 7 runs (5 atoms): from 2 s (686 k-points) to 8 s (168 k-points) on 4 vCPUs, summing to 38 s.", "r²SCAN relaxation, 4 runs (5 atoms): from 2 s (5×5×5 k-mesh, 2 steps) to 4 s (5×5×5 k-mesh, 6 steps) on 4 vCPUs, summing to 12 s.", "r²SCAN relaxation (105 atoms, 2×2×2 k-mesh, 8 steps): 16 min on 16 vCPUs (AMD EPYC).", "r²SCAN single point with band energies, 6 runs (5 atoms): from 1 s (128 k-points, bands at 4 k-points) to 4 s (21 k-points, bands at 2 k-points) on 4 vCPUs, summing to 16 s.", "r²SCAN single point with band energies (105 atoms, 1 k-point, bands at 2 k-points): 56 s on 16 vCPUs (AMD EPYC).", "The learned potential PET-MAD, first guess at the structure, which DFT may not use (5 atoms): 12 s on 4 vCPUs (Intel Xeon).", "The learned potential PET-MAD, relaxations of the shaken end members, with the choice of their supercell (105 atoms): 7.4 min on 4 vCPUs (AMD EPYC).", "HSE06 single point with band energies, 4 runs (5 atoms, bands at 2 k-points): from 15 s (21 k-points) to 27 s (128 k-points) on 16 vCPUs (AMD EPYC), summing to 79 s.", "icet and the learned potential PET-MAD, search for a special quasirandom structure, and its relaxation to start DFT from (105 atoms): 2.0 min on 4 vCPUs (AMD EPYC).", "r²SCAN+SOC single point with band energies, 2 runs (5 atoms, 21 k-points, bands at 2 k-points): 14 to 15 s each on 4 vCPUs (AMD EPYC).", "HSE06 single point with unfolded bands (105 atoms, 1 k-point, bands at 2 k-points): 26 min on 16 vCPUs (AMD EPYC).", "Together these used 13 vCPU-hours.", "Its runs, timed or not, include those on its pure end members."]}}